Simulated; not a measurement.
{"property": "capture of carriers at a defect's level", "host": "4H-SiC", "formula": "SiC", "space_group": "P6_3mc", "defect": "Cl on a site of C next to an interstitial C", "symbol": "Cl_C–C_i", "level": "(+1/0)", "lies_on": "the hexagonal site of C", "method": "Every value is calculated by DFT, and not measured, in our plane-wave PAW DFT code. Each is under its method's name: the screened hybrid HSE06; DD-r²SCAN, which is r²SCAN with a share of 1/ε∞ = 0.151 of unscreened exact exchange; the middle-range hybrid HISS; or plain r²SCAN, whose gap is too narrow. The cell has 160 sites, on r²SCAN's lattice, with a shifted 2×2×2 k-mesh and smooth cutoffs centred on 390 eV (HSE06, DD-r²SCAN, HISS and r²SCAN). Each charge's start came from a search of many sites, shapes and spins in r²SCAN and HSE06, on an earlier build. HSE06 relaxed those starts. To find two states that a downhill path joins, one charge's structure is then given the other charge and relaxed. Each method relaxed both states at those spins, and followed each along the line through the minima, with closed shells kept unpolarised. Lower electronic states were searched for at both minima's structures, and not at the other points. The points take a looser SCF tolerance than the default, which moved a test's energy by under 0.2 meV. Where the carrier leaves its orbital on the defect, the difference of the two curves is extended as a straight line. Levels have Kumagai and Oba's correction (Phys. Rev. B 89, 195205), and count from that method's own band edges. The ions beyond the cell are added, as a second vibration that a point charge displaces, to the relaxation energies, Huang–Rhys factors, light, barriers and cross-sections. Cross-sections follow Alkauskas, Yan and Van de Walle (Phys. Rev. B 90, 075202), on each method's anharmonic curves. All take HSE06's electron–phonon coupling with the bands within 26 meV of the edge, uncorrected for the cell's charge, and a point charge's Sommerfeld factor at HSE06's harmonic mean mass. That analysis is by our own code. There is no spin–orbit coupling, dispersion term, vibrational entropy or narrowing of the gap by vibrations.", "lab_check": {"result": "This kind missed most of the marks that were set before it was compared with measurements. Only its levels passed. The figures are HSE06's, mostly for Si, Ge and GaN, and no gate oxide or silicon nitride was checked.", "levels": "Passed in HSE06 and DD-r²SCAN, and missed in the other two. 55 of 57 were found, and missed by 0.13 eV on average (10% of the gap), and by up to 0.67. DD-r²SCAN's missed by 0.13, HISS's by 0.18 and r²SCAN's by 0.28. Differences within a host missed by 0.14 eV, which is 90% of their mean size, though those over 0.2 eV had the right sign in 93% of pairs. The only three in oxides (Ga₂O₃ and ZnO) were all about 0.4 eV too shallow (34 to 71% of their depth). HSE06's gaps of GaN and AlN are 8% too narrow, and the other hybrids' 5 to 16% too wide. Oxides' gaps may be further off.", "relaxation_energies": "Missed. 20 were too large by 0.17 eV on average (53% of the measured mean), as an offset and not a factor, and the other hybrids' were larger still. In GaN about 0.07 eV of that comes from how the measured ones are defined. Changes within a host were good to 28%, and those over 0.1 eV had the right sign in 96% of pairs. Ten phonon energies were 37% too low, largely as they leave out the ions beyond the cell.", "light": "Missed. All 16 energies were too low, by 0.45 eV on average (17%; DD-r²SCAN's missed by 12% and HISS's by 11%) and by up to 1.3 in ZnO, though changes over 0.2 eV within a host all had the right sign. Ten widths in GaN were within 11% on average, but their order was unreliable.", "cross_sections": "Missed badly. 30 of 44 got a value. The 16 that release under three times their relaxation energy were off by a median factor of 10, and by up to 10⁵. The other 14 were off by a median factor of about 6,000, and by up to 10¹⁰ or more, nearly all too low, as were all 7 at attractive centres.", "barriers": "Missed. The cross-sections' own had a value for only 11, which missed by 0.02 eV on average, or as much as their size. Of the 16 classical barriers on the curves, 8 were under 0.1 eV, and the rest were 0.12 to 2.3 eV. So a high barrier or a small cross-section here doesn't show that the real capture is slow."}, "known_error": "A random sample, of 69 levels of 25 defects, was repeated in HSE06 in a cell about twice as large, at one k-point. In gaps over 2 eV the levels moved by 0.3% of the gap on average, the relaxation energies by 1.5% of their mean and the barriers by 5% of theirs. In narrower gaps those were 1.3%, 7% and 27%, the last mostly in a few cases. Cross-sections typically moved under twofold, but at worst by over 10⁵ (in Ge). By the later, fuller set of those repeats, about one in nine distances between the minima, and one in seven Huang–Rhys factors, moved by 10% or more. Searching 26 crossings in all coordinates changed their barriers by about 20% of their mean, and lowered 5 by over 0.1 eV. In a small cell, VASP's HSE06 repeated 172 sums of the two relaxation energies to 0.3% of their mean in the wider gaps, and to 0.5% in the narrower. In one more it ended in another electronic state, and was 55% higher. A barrier that rests on an extended curve is rough. Searching 61 defects again, with three times the random moves, found a lower state at 7 of their 183 stable charges (4%).", "definitions": "Q is the mass-weighted distance along the straight line from the higher charge's minimum (x = 0) to the lower's (x = 1). A charge's relaxation energy is its energy at the other's structure above its own minimum. Its phonon energy is from the cell's curvature along Q about that minimum, and its Huang–Rhys factor counts the phonons in its relaxation. A barrier on the curves is the least classical energy at which the two states meet, with the carrier at its band's edge. Tunnelling or a crossing off the line can make a real activation energy far lower, and a repulsive centre's field adds to it. Marcus's is (released − λ)²/4λ, for the mean relaxation energy λ, where the two are within twofold. A capture is inverted if it releases more than the final charge's relaxation energy. Light's energies are vertical ones, between the level and that band's edge. They're given where they lie in the gap and both charges keep the carrier on the defect, and don't show that it glows. A width is at half height, for a Gaussian. It takes one vibration along the line for all those in the cell, and so is narrower than they would give wherever soft and stiff ones both take part. A cross-section is for direct capture by many phonons alone, into one final structure, and is the coefficient over √(3kT/m), with the density-of-states mass. It leaves out capture through excited or hydrogen-like states, other vibrations, Auger capture and light, so a real one can be far larger. The carrier is taken to be in its band, though many oxides trap holes by themselves. A host's atom between the sites, with an empty site beside it, has sometimes just swung aside by about 1 Å, with its bonds whole. A small v is a vacancy.", "notes_with_values_in_HSE06_unless_they_name_another_method": ["Some of these results are doubtful; see the notes after them."], "band_gap_eV": {"HSE06": 3.14, "DD-r²SCAN": 3.5, "HISS": 3.68, "r²SCAN": 2.61}, "level_above_valence_band_eV": {"HSE06": 2.34, "DD-r²SCAN": 2.4, "HISS": 2.71, "r²SCAN": 1.83}, "distance_between_the_minima_u½Å": {"HSE06": 0.99, "DD-r²SCAN": 1.04, "HISS": 1.04, "r²SCAN": 1.0}, "longest_move_of_an_atom_Å": {"HSE06": 0.13, "DD-r²SCAN": 0.14, "HISS": 0.14, "r²SCAN": 0.13}, "part_of_each_relaxation_energy_from_ions_beyond_the_cell_eV": 0.09, "states": [{"charge": 1, "net_spin_μB": 0, "structure_in_HSE06": "One Cl lies between the sites, with 1 C at 1.67 Å and 3 Si at 1.96 to 2.44 Å. Of the host's other atoms, these have drawn apart: Si–C from 1.88 to 3.27 Å.", "relaxation_energy_eV": {"HSE06": 0.49, "DD-r²SCAN": 0.53, "HISS": 0.57, "r²SCAN": 0.47}, "phonon_energy_meV": {"HSE06": 59, "DD-r²SCAN": 59, "HISS": 61, "r²SCAN": 57}, "Huang_Rhys_factor": {"HSE06": 7.6, "DD-r²SCAN": 8.2, "HISS": 8.6, "r²SCAN": 7.4}}, {"charge": 0, "net_spin_μB": 1, "structure_in_HSE06": "One Cl lies between the sites, with 1 C at 1.68 Å and 3 Si at 2.02 to 2.45 Å. Of the host's other atoms, these have drawn together: Si–Si from 3.08 to 2.50 Å and Si–Si from 3.08 to 2.49 Å. Of the host's other atoms, these have drawn apart: Si–C from 1.88 to 3.38 Å.", "relaxation_energy_eV": {"HSE06": 0.47, "DD-r²SCAN": 0.53, "HISS": 0.56, "r²SCAN": 0.47}, "phonon_energy_meV": {"HSE06": 60, "DD-r²SCAN": 62, "HISS": 63, "r²SCAN": 59}, "Huang_Rhys_factor": {"HSE06": 7.1, "DD-r²SCAN": 8.0, "HISS": 8.1, "r²SCAN": 7.1}}], "electron_capture": {"reaction": "Cl_C–C_i(+1) + e⁻ → Cl_C–C_i(0)", "centre": "attractive", "energy_released_eV": {"HSE06": 0.8, "DD-r²SCAN": 1.11, "HISS": 0.97, "r²SCAN": 0.78}, "barrier_rests_on_an_extended_curve_in": "HSE06, DD-r²SCAN, HISS and r²SCAN", "barrier_on_the_curves_eV": {"HSE06": 0.07, "HISS": 0.09, "r²SCAN": 0.06}, "Marcus's_barrier_eV": {"HSE06": 0.05, "DD-r²SCAN": 0.16, "HISS": 0.07, "r²SCAN": 0.05}, "emitted_light_eV": {"HSE06": 0.33, "DD-r²SCAN": 0.57, "HISS": 0.41, "r²SCAN": 0.31}, "its_width_at_0_K_eV": {"DD-r²SCAN": 0.43}, "absorbed_light_that_frees_the_carrier_eV": {"HSE06": 1.29, "DD-r²SCAN": 1.63, "HISS": 1.54, "r²SCAN": 1.25}, "direct_multiphonon_cross_section_at_300_K_cm²": {"HSE06": 6e-14, "DD-r²SCAN": 1.1e-14, "HISS": 4.2e-14, "r²SCAN": 6.9e-14}, "its_range_among_the_hybrids_in_decades": 0.7, "in_HSE06": {"coupling_eV_per_u½Å": 0.1, "coupling_taken_at": "Cl_C–C_i(0)", "Sommerfeld_factor_at_300_K": 9.5, "coefficient_at_300_K_cm³_per_s": 1.2e-06, "cross_section_cm²": {"150 K": 1e-13, "450 K": 4.7e-14}, "its_activation_energy_near_300_K_eV": -0.02}}, "hole_capture": {"reaction": "Cl_C–C_i(0) + h⁺ → Cl_C–C_i(+1)", "centre": "neutral", "energy_released_eV": {"HSE06": 2.34, "DD-r²SCAN": 2.4, "HISS": 2.71, "r²SCAN": 1.83}, "barrier_on_the_curves_eV": {"DD-r²SCAN": "over 2.5", "HISS": "over 2.5"}, "Marcus's_barrier_eV": {"HSE06": 1.8, "DD-r²SCAN": 1.64, "HISS": 2.05, "r²SCAN": 0.98}, "emitted_light_eV": {"HSE06": 1.85, "DD-r²SCAN": 1.87, "HISS": 2.14, "r²SCAN": 1.36}, "its_width_at_0_K_eV": {"HSE06": 0.43, "DD-r²SCAN": 0.44, "HISS": 0.47, "r²SCAN": 0.42}, "absorbed_light_that_frees_the_carrier_eV": {"HSE06": 2.81, "DD-r²SCAN": 2.93, "HISS": 3.27, "r²SCAN": 2.29}, "doubts_on_the_cross_section": "In HSE06 the capture releases over three times its relaxation energy, where one vibration gives far too little, and other routes usually take over.", "direct_multiphonon_cross_section_at_300_K_cm²": {"HSE06": "under 1e-24", "DD-r²SCAN": "under 1e-24", "HISS": "under 1e-24", "r²SCAN": 5.4e-22}, "in_HSE06": {"coupling_eV_per_u½Å": 0.018, "coupling_taken_at": "Cl_C–C_i(+1)", "Sommerfeld_factor_at_300_K": 1.0}}, "agreement_between_methods": {"the_level_lies": {"in the gap's upper half": "HSE06, DD-r²SCAN, HISS and r²SCAN"}, "the_lower_barrier_on_the_curves_is": {"the electron's": "HSE06, DD-r²SCAN, HISS and r²SCAN"}, "the_electron's_capture_is": {"inverted": "HSE06, DD-r²SCAN, HISS and r²SCAN"}, "the_hole's_capture_is": {"inverted": "HSE06, DD-r²SCAN, HISS and r²SCAN"}, "range_of_λ_among_the_hybrids_as_percent_of_its_mean": 16}, "atoms_in_HSE06": {"orbital_that_takes_the_carrier": "By Löwdin's projections at x = 0.5 and one k-point, which can make like atoms differ, it has 29% on Si1 (mostly p), 6% on C2 (mostly p) and 5% on C3 (mostly p), and 14% on the half of the atoms that is furthest from the defect.", "bonds_and_near_distances_that_change_most_Å_from_+1_to_0": ["Si1–Si6 2.643 → 2.504", "Si1–Si5 2.726 → 2.593", "Si1–Si7 2.613 → 2.488", "Si1–Cl1 1.962 → 2.022", "C2–Si1 1.936 → 1.975", "Si4–C2 1.947 → 1.909"], "columns": "atom | place at x = 0, in Å from the defect's middle | move to x = 1, in Å | moments at x = 0 and 1, in μB | Bader charges likewise", "nearest_atoms": ["Cl1 | 0.00 0.00 0.00 | 0.02 0.05 0.03 | 0.00 0.01 | -0.68 -0.63", "C1 | -1.65 -0.13 -0.21 | 0.01 0.01 0.01 | 0.00 0.01 | -1.80 -1.87", "Si1 | 1.01 1.45 0.86 | 0.11 0.05 0.05 | 0.00 0.24 | 2.82 2.38", "C2 | 2.23 0.21 0.02 | 0.01 -0.05 -0.03 | 0.00 0.05 | -2.70 -2.72", "Si2 | -1.27 -1.84 0.61 | 0.01 0.02 -0.01 | 0.00 0.00 | 2.86 2.87", "Si3 | -1.27 0.11 -2.08 | 0.01 0.00 0.02 | 0.00 0.00 | 2.86 2.86", "Si4 | 2.01 -1.63 0.62 | 0.00 0.00 -0.01 | 0.00 0.01 | 2.82 2.83", "C3 | 0.53 1.12 2.59 | -0.03 -0.02 0.02 | 0.00 0.05 | -2.86 -2.90", "C4 | 0.51 2.95 -0.01 | -0.02 0.00 -0.01 | 0.00 0.04 | -2.88 -2.90", "Si5 | 3.70 1.08 0.63 | -0.03 0.01 0.01 | 0.00 0.05 | 2.89 2.88", "Si6 | 2.07 1.98 3.22 | -0.01 0.00 -0.04 | 0.00 0.07 | 2.86 2.84", "Si7 | 2.06 3.83 0.60 | -0.01 -0.04 0.02 | 0.00 0.06 | 2.87 2.85"]}, "curves_in_HSE06": {"columns": "x | Q in u½Å | the cell's energy in eV above its own minimum, of Cl_C–C_i(+1) | of Cl_C–C_i(0). Brackets mark a point that the curve leaves out, as one charge's electrons are changing their state there or before it, and a dash one that wasn't obtained.", "points": ["-2.52 | -2.50 | 2.598 | –", "-1.85 | -1.84 | 1.400 | –", "-1.21 | -1.20 | 0.600 | (1.435)", "-0.59 | -0.58 | 0.140 | (0.859)", "0.00 | 0.00 | 0.000 | 0.380", "0.25 | 0.25 | 0.025 | 0.221", "0.50 | 0.50 | 0.101 | 0.101", "0.75 | 0.74 | 0.228 | 0.026", "1.00 | 0.99 | 0.405 | 0.000", "1.58 | 1.57 | 1.016 | 0.151", "2.16 | 2.14 | 1.886 | 0.610", "2.74 | 2.72 | 3.039 | 1.406", "3.35 | 3.32 | 4.543 | 2.605"]}, "host_crystal": {"primitive_cell_Å": ["3.0779 0.0000 0.0000", "-1.5390 2.6655 0.0000", "0.0000 0.0000 10.0772"], "supercell_matrix": [[0, 4, 0], [2, -1, -1], [-5, -2, 0]], "nearest_image_Å": 12.3, "means_over_directions_in_r²SCAN": {"optical_permittivity": 6.64, "static_permittivity": 10.0, "mean_longitudinal_optical_phonon_meV": 121}, "masses_of_one_band_and_valley_in_HSE06": {"electron": {"density_of_states": 0.35, "harmonic_mean": 0.34}, "hole": {"density_of_states": 1.6, "harmonic_mean": 0.68}}}, "notes_on_the_results": {"notes_with_values_in_HSE06_unless_they_name_another_method": ["This Cl_C–C_i(+1) lies 0.45 eV above the lowest that was found at that charge, which lies on the quasi-cubic site of C. The level between the two charges' lowest states, which needs a change of site, is at 2.79 eV from the valence band's edge.", "In Cl_C–C_i(+1), Cl has left its site.", "In Cl_C–C_i(0), Cl has left its site."]}, "run_times": ["HSE06 relaxation and search for lower electronic states in our DFT code, 4 runs (161 atoms): 22 to 36 s each on one H100.", "HSE06 in our DFT code: both charges' relaxations, the points of both curves, and the searches for lower electronic states (161 atoms): 208 s on one H100.", "HSE06 relaxation of the perfect supercell, and band edges in the primitive cell, in our DFT code (160 atoms): 12 s on one H200.", "HSE06 electron–phonon couplings with the band edges in our DFT code (161 atoms): 108 s on one H100.", "DD-r²SCAN in our DFT code: both charges' relaxations, the points of both curves, and the searches for lower electronic states (161 atoms): 208 s on one H100.", "DD-r²SCAN relaxation of the perfect supercell, and band edges in the primitive cell, in our DFT code (160 atoms): 15 s on one H100.", "HISS in our DFT code: both charges' relaxations, the points of both curves, and the searches for lower electronic states (161 atoms): 175 s on one H100.", "HISS relaxation of the perfect supercell, and band edges in the primitive cell, in our DFT code (160 atoms): 33 s on one H200.", "r²SCAN in our DFT code: both charges' relaxations, the points of both curves, and the searches for lower electronic states (161 atoms): 875 s on 32 vCPUs (AMD EPYC 9755).", "r²SCAN relaxation of the perfect supercell, and band edges in the primitive cell, in our DFT code (160 atoms): 17 s on 32 vCPUs (AMD EPYC)."]}